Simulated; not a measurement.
{"formula": "CaSc2AlO", "space_group": "P4/mmm", "property": "Bader charges", "method": {"name": "r²SCAN, with Bader's analysis of the density", "program": "our DFT code", "known_error": "In our tests on over 100 crystals, our DFT code's and VASP's mean charges of an element differed by 0.01 e in the median, and by about 0.3 e at most, in perchlorates, where our DFT code's match a calculation with all the electrons."}, "notes": ["A Bader charge is not an oxidation state: in a salt it's usually smaller, and in an alloy it also counts how the atoms share the space.", "Our own script averages the atoms' charges, and gives any maximum of the density on a bond between two like atoms of a non-metal or metalloid to those atoms.", "Electrons between the atoms, as in an electride, count as an atom's unless the density has a maximum there."], "structure": {"cell": {"a": 4.441, "c": 4.639}, "sites": [["Ca", "1a", 0, 0, 0], ["Sc", "2e", 0, 0.5, 0.5], ["Al", "1c", 0.5, 0.5, 0], ["O", "1b", 0, 0, 0.5]], "relaxed_in": "r²SCAN", "starting_structure": "a calculated one from the Alexandria database"}, "values": {"mean_charges_e": {"Ca": 1.24, "Sc": 1.32, "Al": -2.31, "O": -1.57}, "mean_basin_volumes_Å3": {"Ca": 13.0, "Sc": 13.6, "Al": 38.4, "O": 12.9}}, "ground_state": {"method": "r²SCAN", "program": "our DFT code", "energy_above_hull_meV_per_atom": 79, "magnetic_order": "none"}, "run_times": {"this_property": ["Our DFT code, r²SCAN single point with Bader charges (5 atoms, 896 k-points): 9 s on 4 vCPUs (AMD EPYC)."]}}